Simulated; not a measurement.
{"formula": "C5H3AgO3", "space_group": "P2_1/c", "property": "relaxed structure and formation energy", "method": {"name": "r²SCAN+rVV10", "program": "dft", "known_error": "On molecular and organic crystals with hydrogen in our tests, none with a Hubbard U, it put 14 formation energies 0.1 eV per atom below their measured enthalpies, and made volumes 5% too small, on average. Its competing phases and elements may have used one too. Put on one zero, their energies agreed within 0.13 meV per atom in nine of ten, but about one magnetic run in fifty ended in another state."}, "notes": ["The hull is built from a list of measured and predicted phases of these elements, in the same method. Most of those were relaxed by a learned potential and then loosely by DFT, which in a few left the potential's cell as it was.", "In our tests the cohesive energies of 22 transition metals missed by 0.4 eV per atom on average, and a compound carries its elements' errors in proportion.", "The formation energy leaves out zero-point energy, which matters with so much hydrogen.", "An organic compound can lie far above the hull and still keep, since its bonds change only over high barriers.", "The groups are judged by their atoms' distances, and leave out bonds to metals.", "A label such as H1 counts that element's sites, in the structure's order.", "The formation energy is relative to fcc Ag, H₂ molecules, graphite and O₂ molecules.", "Our list of phases has no other structure of this formula, so none was compared.", "r²SCAN+rVV10 puts Cu's and Ag's filled d levels too high, so such a compound's gap is typically 0.6 to 1.1 eV too narrow, and can close."], "structure": {"cell": {"a": 5.621, "b": 16.903, "c": 6.39, "beta": 125.81}, "sites": [["Ag", "4e", 0.1967, 0.0023, 0.3606], ["H", "4e", -0.0132, 0.7176, 0.881], ["H", "4e", 0.1372, 0.1295, 0.0479], ["H", "4e", 0.4601, 0.2113, 0.503], ["C", "4e", 0.1877, 0.6918, 0.0413], ["C", "4e", 0.3671, 0.1447, 0.1577], ["C", "4e", 0.4436, 0.6251, 0.4028], ["C", "4e", 0.4734, 0.5782, 0.6094], ["C", "4e", 0.4659, 0.6877, 0.1067], ["O", "4e", 0.1701, 0.6543, 0.2186], ["O", "4e", 0.2395, 0.5631, 0.5877], ["O", "4e", 0.271, 0.0562, 0.7085]], "relaxed_in": "r²SCAN+rVV10", "before_relaxation": {"source": "a measured one from the Crystallography Open Database", "space_group": "P2_1/c", "cell": {"a": 5.657, "b": 17.307, "c": 6.5, "beta": 124.95}, "sites": [["Ag", "4e", 0.1899, 0.0038, 0.3532], ["H", "4e", 0.09, 0.705, 0.85], ["H", "4e", 0.15, 0.134, 0.07], ["H", "4e", 0.43, 0.207, 0.42], ["C", "4e", 0.213, 0.687, 0.065], ["C", "4e", 0.354, 0.144, 0.125], ["C", "4e", 0.45, 0.624, 0.426], ["C", "4e", 0.481, 0.575, 0.625], ["C", "4e", 0.488, 0.687, 0.139], ["O", "4e", 0.179, 0.649, 0.23], ["O", "4e", 0.246, 0.561, 0.594], ["O", "4e", 0.275, 0.057, 0.703]]}}, "values": {"formation_energy_eV_per_atom": -0.365, "energy_above_hull_meV_per_atom": 294, "cohesive_energy_eV_per_atom": 5.14, "band_gap_eV": 2.7, "gap_is_direct": false, "least_direct_gap_eV": 2.97, "density_g_per_cm3": 2.95, "volume_Å3_per_atom": 10.26, "magnetic_order": "none", "covalent_groups_of_non_metals_per_formula_unit": {"C5H3O3": 1}, "dimensions_of_bonding": 2, "is_polar": false, "nearest_neighbours_Å": {"H–C": 1.08, "C–O": 1.27, "C–C": 1.36, "Ag–O": 2.19}, "neighbours": {"Ag": "4 O (2 at 2.19 to 2.20 and 2 at 2.59 to 2.66 Å, the nearest two 165° apart) and 1 Ag at 2.77 Å [AgO₄, with angles of 76 to 165°; 2 more O at 3.14 to 3.23 Å]", "H1, H2 and H3": "1 C at 1.08 Å", "C1": "1 H at 1.08 Å, 1 O at 1.35 Å and 1 C at 1.36 Å (O–C–C 111°)", "C2 and C5": "1 H at 1.08 Å and 2 C at 1.36 to 1.42 Å (C–C–C 106°)", "C3": "2 C at 1.37 and 1.46 Å and 1 O at 1.37 Å", "C4": "2 O at 1.27 Å (126° apart) and 1 C at 1.46 Å", "O1": "2 C at 1.35 and 1.37 Å (107° apart)", "O2 and O3": "1 C at 1.27 Å and 2 Ag (1 at 2.19 to 2.20 and 1 at 2.59 to 2.66 Å)"}, "lowest_mixture_of_other_formulas": [{"formula": "H2O", "space_group": "R-3", "share_of_atoms": 0.375, "formation_energy_eV_per_atom": -1.067, "structure_is_from": "the Materials Project"}, {"formula": "C", "share_of_atoms": 0.354}, {"formula": "CO2", "space_group": "Pa-3", "share_of_atoms": 0.188, "formation_energy_eV_per_atom": -1.384, "structure_is_from": "the Materials Project"}, {"formula": "Ag", "share_of_atoms": 0.083}], "energy_above_that_mixture_meV_per_atom": 294}, "measured": ["The calculation began from the structure of COD 1518057 (Charbonnier et al., Revue de Chimie Minerale 21, 601, 1984).", "Measured: volume 10.87 Å³/atom (293 K, diffraction)."], "notes_on_the_results": {"notes": ["DFT reaches this structure both by itself and after a learned potential has taken the relaxation's first steps. No distortion of lower symmetry was looked for, except any that an order of spins or orbitals brings, so the crystal may be unstable against one.", "Its volume ends 6% smaller than in the measured structure from which it began. The calculation leaves out thermal and zero-point expansion.", "Through its 4 O, Ag shares edges with 2 Ag. That count leaves out C.", "The strongest bonds, judged by their lengths, form layers, and the shortest contact between those is H–H at 2.56 Å. Between atoms other than H it is C–O at 3.29 Å.", "The relaxed crystal is itself among the listed phases, and the Materials Project or the COD lists a sample in its space group.", "No moments survive from a start with parallel spins.", "The band gap is indirect, from the zone-boundary point k = (0.5, 0, 0) to a point near k = (0.03, 0, −0.45). The least direct gap lies at a point near k = (0.29, 0.05, −0.69). Here k is in the reciprocal axes of the conventional cell."]}, "run_times": {"relaxation_and_ground_state": ["The learned potential PET-MAD, first guess at the structure, which DFT may not use (48 atoms): 47 s on 4 vCPUs (AMD EPYC).", "r²SCAN+rVV10 single point, 2 runs (48 atoms, spin-polarised): 10 s (20 k-points) and 19 s (24 k-points) on 16 vCPUs (AMD EPYC).", "r²SCAN+rVV10 relaxation, 5 runs (48 atoms): from 11 s (24 k-points, 2 steps) to 41 s (20 k-points, 16 steps) on 16 vCPUs (AMD EPYC), summing to 2.0 min.", "r²SCAN+rVV10 single point with band energies, 3 runs (48 atoms, 24 k-points): from 18 s (bands at 45 k-points) to 24 s (bands at 44 k-points) on 16 vCPUs (AMD EPYC), summing to 62 s.", "Together these used 60 vCPU-minutes."]}}